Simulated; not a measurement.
{"formula": "Tl2CdSnSe4", "space_group": "I-42m", "property": "formation and cohesive energy", "units": {"formation energy": "eV per atom", "cohesive energy": "eV per atom"}, "notes": ["These energies are for 0 K, without zero-point motion, and without spin–orbit coupling unless their method names it.", "The starting structure is a calculated one, made by putting other elements into a structure from the Materials Project or the Crystallography Open Database and relaxing it with the learned potential PET-OMat, with 8 atoms in the primitive cell.", "A method without structure_from relaxed the crystal itself. Its time sums all of its runs on this crystal, with any search of magnetic orders. A method with structure_from starts from that ground state, whose runs its time leaves out, and so does one with relaxed_again_from, which then relaxes the crystal by its own method. Runs on elements and free atoms, which many crystals share, are mostly left out too. Machines differ, so like runs' times can differ severalfold. K-points are counted before symmetry."], "calculated": {"the local density approximation": [{"method": "LDA", "program": "our DFT code", "notes": ["Its PAW files were made for PBE, and in tests two programs' LDA formation energies typically differed by 0.01 eV per atom, and by 0.02 in oxides."], "values": {"formation energy": -0.393}, "vCPU_hours": 0.14, "longest_run": "Our DFT code, LDA single point (8 atoms, 6×6×6 k-mesh): 42 s on 4 vCPUs (Intel Xeon)"}], "GGAs": [{"method": "AM05", "program": "VASP 6.6.1", "values": {"formation energy": -0.431}}, {"method": "BLYP", "program": "our DFT code", "values": {"formation energy": -0.469}, "vCPU_hours": 0.12, "longest_run": "Our DFT code, BLYP relaxation (8 atoms, 144 k-points, 4 steps): 37 s on 4 vCPUs (Intel Xeon)"}, {"method": "PBE", "program": "VASP 6.6.1", "values": {"formation energy": -0.459}}, {"method": "PBE", "program": "our DFT code", "values": {"formation energy": -0.46}, "vCPU_hours": 0.1, "longest_run": "Our DFT code, PBE single point with band energies (8 atoms, 5×5×5 k-mesh, bands at 59 k-points): 20 s on 4 vCPUs (AMD EPYC)"}, {"method": "PBEsol", "program": "our DFT code", "values": {"formation energy": -0.419}, "vCPU_hours": 0.12, "longest_run": "Our DFT code, PBEsol relaxation (8 atoms, 5×5×5 k-mesh, 7 steps): 21 s on 4 vCPUs (AMD EPYC)"}, {"method": "PBEsol", "program": "VASP 6.6.1", "values": {"formation energy": -0.417}}, {"method": "revPBE", "program": "our DFT code", "values": {"formation energy": -0.448}, "vCPU_hours": 0.16, "longest_run": "Our DFT code, revPBE relaxation (8 atoms, 192 k-points, 5 steps): 79 s on 4 vCPUs (Intel Xeon)"}, {"method": "RPBE", "program": "our DFT code", "values": {"formation energy": -0.45}, "vCPU_hours": 0.1, "longest_run": "Our DFT code, RPBE relaxation (8 atoms, 144 k-points, 4 steps): 23 s on 4 vCPUs (AMD EPYC)"}], "GGAs with dispersion forces": [{"method": "BEEF-vdW", "program": "VASP 6.6.1", "values": {"formation energy": -0.491}}, {"method": "optB86b-vdW", "program": "VASP 6.6.1", "values": {"formation energy": -0.451}}, {"method": "optB88-vdW", "program": "VASP 6.6.1", "values": {"formation energy": -0.469}}, {"method": "PBE+D3", "program": "our DFT code", "values": {"formation energy": -0.447}, "vCPU_hours": 0.11, "longest_run": "Our DFT code, PBE+D3 single point with band energies (8 atoms, 5×5×5 k-mesh, bands at 59 k-points): 29 s on 4 vCPUs (Intel Xeon)"}, {"method": "rev-vdW-DF2", "program": "VASP 6.6.1", "values": {"formation energy": -0.45}}, {"method": "revPBE+D3", "program": "our DFT code", "values": {"formation energy": -0.449}, "vCPU_hours": 0.12, "longest_run": "Our DFT code, revPBE+D3 relaxation (8 atoms, 5×5×5 k-mesh, 5 steps): 23 s on 4 vCPUs (AMD EPYC)"}, {"method": "rVV10", "program": "VASP 6.6.1", "values": {"formation energy": -0.443}}, {"method": "vdW-DF-cx", "program": "VASP 6.6.1", "values": {"formation energy": -0.434}}, {"method": "vdW-DF2", "program": "VASP 6.6.1", "values": {"formation energy": -0.48}}, {"method": "vdW-DF3-opt2", "program": "VASP 6.6.1", "values": {"formation energy": -0.441}}], "meta-GGAs": [{"method": "LAK", "program": "VASP 6.6.1", "values": {"formation energy": -0.605}}, {"method": "MS2", "program": "VASP 6.6.1", "values": {"formation energy": -0.447}}, {"method": "OFR2", "program": "VASP 6.6.1", "notes": ["In our tests this functional took one or more elements, which it isn't run on, to energies that seem too low by over 0.1 eV per atom. A compound could do the same."], "values": {"formation energy": -0.5}}, {"method": "r²SCAN", "program": "our DFT code", "values": {"formation energy": -0.57, "cohesive energy": 2.9}, "vCPU_hours": 0.11, "longest_run": "Our DFT code, r²SCAN relaxation (8 atoms, 192 k-points, 5 steps): 48 s on 4 vCPUs (Intel Xeon)"}, {"method": "r²SCAN", "program": "VASP 6.6.1", "values": {"formation energy": -0.57, "cohesive energy": 2.89}}, {"method": "r²SCAN", "program": "ABINIT 10.8.3", "values": {"formation energy": -0.572}}, {"method": "r²SCAN+D3", "program": "our DFT code", "values": {"formation energy": -0.569}, "vCPU_hours": 0.15, "longest_run": "Our DFT code, r²SCAN+D3 relaxation (8 atoms, 192 k-points, 5 steps): 60 s on 4 vCPUs (Intel Xeon)"}, {"method": "r²SCAN+D4", "program": "our DFT code", "values": {"formation energy": -0.573}, "vCPU_hours": 0.11, "longest_run": "Our DFT code, r²SCAN+D4 relaxation (8 atoms, 192 k-points, 4 steps): 26 s on 4 vCPUs (AMD EPYC)"}, {"method": "r²SCAN+rVV10", "program": "our DFT code", "values": {"formation energy": -0.563, "cohesive energy": 3.1}, "vCPU_hours": 0.11, "longest_run": "Our DFT code, r²SCAN+rVV10 single point with band energies (8 atoms, 5×5×5 k-mesh, bands at 59 k-points): 16 s on 4 vCPUs (AMD EPYC)"}, {"method": "SCAN", "program": "VASP 6.6.1", "values": {"formation energy": -0.499}}, {"method": "r²SCAN+rVV10, corrected for spin–orbit coupling", "program": "our DFT code", "structure_from": "r²SCAN+rVV10", "spin_orbit_shift_from": {"formation energy": "r²SCAN+rVV10+SOC in our DFT code"}, "values": {"formation energy": -0.523}, "vCPU_hours": 0.1, "longest_run": "Our DFT code, r²SCAN+rVV10+SOC single point with band energies (8 atoms, 45 k-points, with a search for the band edges over many further k-points): 16 s on 16 vCPUs (AMD EPYC)"}, {"method": "r²SCAN, corrected for spin–orbit coupling", "program": "our DFT code", "structure_from": "r²SCAN", "spin_orbit_shift_from": {"formation energy": "r²SCAN+SOC in our DFT code"}, "values": {"formation energy": -0.53}, "vCPU_hours": 0.05, "longest_run": "Our DFT code, r²SCAN+SOC single point with band energies (8 atoms, 3×3×3 k-mesh, bands at 8 k-points): 13 s on 4 vCPUs (AMD EPYC)"}], "hybrid functionals": [{"method": "B3LYP", "program": "our DFT code", "values": {"formation energy": -0.552}, "vCPU_hours": 0.67, "longest_run": "Our DFT code, B3LYP single point with band energies (8 atoms, 4×4×4 k-mesh, bands at 2 k-points): 57 s on 16 vCPUs (AMD EPYC)"}, {"method": "HSE06", "program": "our DFT code", "values": {"formation energy": -0.533}, "vCPU_hours": 0.5, "longest_run": "Our DFT code, r²SCAN relaxation (8 atoms, 192 k-points, 5 steps): 48 s on 4 vCPUs (Intel Xeon)"}, {"method": "HSE06+D3", "program": "our DFT code", "values": {"formation energy": -0.535}, "vCPU_hours": 0.61, "longest_run": "Our DFT code, HSE06+D3 relaxation (8 atoms, 32 k-points, 5 steps): 67 s on 16 vCPUs (AMD EPYC)"}, {"method": "HSEsol", "program": "our DFT code", "values": {"formation energy": -0.514}, "vCPU_hours": 0.83, "longest_run": "Our DFT code, HSEsol relaxation (8 atoms, 3×3×3 k-mesh, 6 steps): 91 s on 16 vCPUs (AMD EPYC)"}, {"method": "PBE0", "program": "our DFT code", "values": {"formation energy": -0.548}, "vCPU_hours": 0.53, "longest_run": "Our DFT code, r²SCAN relaxation (8 atoms, 192 k-points, 5 steps): 48 s on 4 vCPUs (Intel Xeon)"}, {"method": "r²SCAN0", "program": "our DFT code", "values": {"formation energy": -0.623}, "vCPU_hours": 0.73, "longest_run": "Our DFT code, r²SCAN0 single point with band energies (8 atoms, 4×4×4 k-mesh, bands at 1 k-point): 68 s on 16 vCPUs (AMD EPYC)"}, {"method": "r²SCANh", "program": "our DFT code", "values": {"formation energy": -0.593}, "vCPU_hours": 0.5, "longest_run": "Our DFT code, r²SCAN relaxation (8 atoms, 192 k-points, 5 steps): 48 s on 4 vCPUs (Intel Xeon)"}, {"method": "HSE06, corrected for spin–orbit coupling", "program": "our DFT code", "structure_from": "HSE06", "spin_orbit_shift_from": {"formation energy": "r²SCAN+SOC in our DFT code"}, "values": {"formation energy": -0.493}, "vCPU_hours": 0.51, "longest_run": "Our DFT code, HSE06+SOC single point with band energies (8 atoms, 3×3×3 k-mesh, bands at 1 k-point): 1.7 min on 16 vCPUs (AMD EPYC)"}]}, "without_a_value": [{"methods": ["revTPSS in VASP"], "why": "Our set-up doesn't run it."}, {"methods": ["r²SCAN-L in VASP"], "why": "Our set-up doesn't run it."}]}